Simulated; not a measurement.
{"formula": "MgSnBi2", "space_group": "I-42d", "property": "plasma frequency and Fermi velocity", "method": {"name": "r²SCAN+rVV10", "program": "The DFT code and BoltzTraP2 26.3.1", "known_error": "In our tests on 28 metals, its plasma frequencies missed the measured ones by 13% in the median and were mostly too high, most of all in the magnets Fe and FeSn, at 1.7 and 2.6 times the measured."}, "caution": "Some of these results are doubtful; see the notes after them.", "structure": {"cell": {"a": 6.699, "c": 13.232}, "sites": [["Mg", "4a", 0, 0, 0], ["Sn", "4b", 0, 0, 0.5], ["Bi", "8d", 0.2453, 0.25, 0.125]], "relaxed_in": "r²SCAN+rVV10", "starting_structure": "a calculated one from the Alexandria database"}, "values": {"plasma_frequency_eV": null, "rms_fermi_velocity_1e5_m_per_s": null, "resistivity_times_mean_free_path_1e-16_ohm_m2": null}, "ground_state": {"method": "r²SCAN+rVV10", "program": "dft", "energy_above_hull_meV_per_atom": 99, "magnetic_order": "none"}, "notes_on_the_results": {"notes": ["BoltzTraP2 interpolated the bands from 9866 irreducible k-points. The sums over the Fermi surface are at 300 K, without spin–orbit coupling. The plasma frequency is Drude's, unscreened. All electrons are taken to have one mean free path λ, which isn't calculated. Correlations that make electrons heavier are left out. The figures below failed a check, so they are only a guide, and aren't given as values.", "The plasma frequency is 0.17 eV in the ab plane and 0.21 along c, with a root mean square of 0.18. The root-mean-square velocity is 4.90 × 10⁵ m/s. On their own k-mesh, these sums have 0.002 states per eV and atom at the Fermi level.", "The resistivity times λ is 11000 × 10⁻¹⁶ Ω m² in the ab plane and 6900 along c, with a harmonic mean of 9100. A product of over 999 isn't given as a value, since it is only rough, and the k-mesh's noise can make it far too low.", "With under 0.02 states per eV and atom at the Fermi level the sums are unsure, since the k-meshes may miss or misjudge such small pockets of carriers. The valence and conduction bands overlap by next to nothing, if at all, so the number of carriers depends strongly on the temperature.", "These figures aren't quite converged: between the two densest k-meshes that were used, the lowest, the middle and the highest plasma frequency differ by 0.01, 0.01 and 0.01 eV, and their root mean square by 4%.", "A plasma frequency under 0.2 eV may be mostly the k-mesh's noise.", "The remaining notes are on the crystal's structure and ground state.", "The ground state's bands, in r²SCAN+rVV10, touch or overlap only slightly, and that functional can close a real gap.", "Spin–orbit coupling takes the ground state's density of states at the Fermi level from 0.00 to 0.03 per eV per atom."]}, "run_times": {"this_property": ["r²SCAN+rVV10 single point with band energies (8 atoms, 147 k-points, bands at 30 k-points): 26 s on 4 vCPUs (AMD EPYC).", "r²SCAN+rVV10 single point with band energies, 16 runs (8 atoms, 147 k-points): from 16 s (bands at 84 k-points) to 2.6 min (bands at 2,467 k-points) on 16 vCPUs (AMD EPYC), summing to 17 min.", "BoltzTraP2, band interpolation and Boltzmann transport, 5 runs (8 atoms): from 2 s (4 bands, 30 irreducible k-points) to 9 s (5 bands, 1,221 irreducible k-points) on 4 vCPUs, summing to 20 s.", "BoltzTraP2, band interpolation and Boltzmann transport, 2 runs (8 atoms, 5 bands): 55 s (3,520 irreducible k-points) and 8.9 min (9,866 irreducible k-points) on 32 vCPUs (AMD EPYC).", "Together these used 9.9 vCPU-hours."]}}